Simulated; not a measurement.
{"formula": "CsRbEu2Sb2", "space_group": "P4mm", "property": "refractive index and optical absorption", "method": {"name": "r²SCAN+rVV10 by independent particles, moved to HSE06's gap, without excitons, local fields, phonons or spin–orbit coupling", "program": "dft", "known_error": "In our test on PbTe, whose gap spin–orbit coupling nearly closes, this method falsely made it a solar cell of 28% efficiency."}, "notes": ["Spin–orbit coupling, which is left out, may change the gap and this spectrum.", "The onsets share the error of HSE06's gap. In our tests on three rock-salt chalcogenides of divalent europium, HSE06's gap was 1 to 1.5 eV narrower than the measured one, and we have no test on its other compounds.", "The remaining notes are on the crystal's structure and ground state.", "r²SCAN can make the volume of a compound of divalent Eu 5% too small.", "r²SCAN puts europium's filled 4f states too high, so the real gap may be much wider than r²SCAN's.", "With spin–orbit coupling a gap in r²SCAN+rVV10 is usually too narrow, so it needn't be nearer the real one than the gap without.", "r²SCAN+rVV10 can choose the wrong magnetic order, or give one to a crystal that really has none."], "caution": "Some of these results are doubtful; see the notes after them.", "structure": {"cell": {"a": 5.513, "c": 8.698}, "sites": [["Cs", "1a", 0, 0, 0], ["Rb", "1b", 0.5, 0.5, 0.2641], ["Eu", "2c", 0.5, 0, 0.6326], ["Sb", "1a", 0, 0, 0.434], ["Sb", "1b", 0.5, 0.5, 0.833]], "relaxed_in": "r²SCAN+rVV10", "starting_structure": "a calculated one from the Open Quantum Materials Database"}, "values": {"refractive_index_at_long_wavelengths": 2.47, "electronic_permittivity": 6.1, "refractive_index_at_589_nm": 2.32, "refractive_index_at_589_nm_by_polarisation": {"across c": 2.26, "along c": 2.42}, "birefringence_at_long_wavelengths": 0.119, "birefringence_at_589_nm": 0.153, "abbe_number": null, "onset_of_direct_absorption_at_1_per_μm_eV": 1.52, "onset_above_band_gap_eV": 0.04, "onset_of_direct_absorption_at_10_per_μm_eV": 1.77, "direct_absorption_at_589_nm_per_μm": 8.0, "efficiency_of_an_ideal_solar_cell_0.5_μm_thick_by_direct_absorption_percent": 31.0}, "ground_state": {"method": "r²SCAN+rVV10", "program": "dft", "energy_above_hull_meV_per_atom": 19, "magnetic_order": "ferromagnetic", "kind_of_order_is_decided_in_this_method": false}, "notes_on_the_results": {"notes": ["Spin–orbit coupling takes much of r²SCAN+rVV10's gap, so this spectrum, which lacks it, may be far from the real one.", "Every transition is moved up by 1.25 eV, which makes the least direct gap 1.48 eV, as in HSE06. That is also its band gap.", "The transition across r²SCAN+rVV10's least direct gap, at M, is weak: its Kane energy 2|p|²/m is 0.04 eV, as a mean over polarisations (0.06 across c and 0.00 along c). That is summed over the 4 transitions within about 0.03 eV of the lowest. The first transition at that point whose mean Kane energy is 1 eV or more lies 1.95 eV higher.", "The polarisations' onsets lie close together: their spread, from where one reaches 1 per μm to where all do, is 0.03 eV.", "Up to 8 eV, the mean ε₂, smoothed by 0.1 eV, has peaks of 3.8 at 1.9 eV, 9.6 at 4.5 eV, 9.6 at 5.3 eV and 2.8 at 7.6 eV.", "Light of 589 nm lies above the direct gap, so the index there is the real part of a complex one, which we haven't tested and which can change fast with the wavelength. The mean index doesn't rise from 656 nm to 486, where it is 2.65 and 2.47, so it has no Abbe number.", "Sunlight (AM1.5G) offers 29.8 mA/cm² above the band gap of 1.48 eV, of which a film 500 nm thick on a mirror, with no reflection at its front, absorbs 28.6. With only the radiative loss of a perfect absorber with that gap, a film's efficiency would be 31.0%. That is as uncertain as the absorption near the edge.", "The shift exceeds the gap that it corrects, so the strength of the absorption near the edge is uncertain. Where that absorption is strong, the index is uncertain too, even at long wavelengths. In a magnet one shift for all transitions is crude, and those within an ion's own shell, which colour many such crystals, are missing. If p, d or f levels of Sb form a band edge, spin–orbit coupling mixes them, which can brighten a weak or forbidden transition, though not one that parity forbids. r²SCAN+rVV10 misplaces the f levels of Eu, so the transitions from or to them are unreliable.", "The remaining notes are on the crystal's structure and ground state.", "The magnetic order is undecided, since the lowest states are too close to rank with confidence.", "The gap depends on the order: in r²SCAN+rVV10 and on the same k-points, another state, with opposed spins and no net moment, has a gap that is 0.09 eV wider."]}, "run_times": {"this_property": ["HSE06 single point with band energies (6 atoms, 32 k-points, bands at 2 k-points, spin-polarised): 54 s on 16 vCPUs (Intel Xeon).", "r²SCAN+rVV10 single point with independent-particle optics (6 atoms, 200 k-points, 100-point k-mesh for the optics, 116 bands, k·p interpolation between the k-points, spin-polarised): 82 s on 4 vCPUs (AMD EPYC).", "r²SCAN+rVV10 single point with independent-particle optics (6 atoms, 200 k-points, 1 k-point for the optics, 34 empty bands, spin-polarised): 3.8 min on 4 vCPUs (Intel Xeon).", "Together these used 35 vCPU-minutes."]}}